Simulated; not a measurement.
{"formula": "BaSe", "space_group": "Pm-3m", "property": "Bader charges", "method": {"name": "r²SCAN+rVV10, with Bader's analysis of the density", "program": "our DFT code", "known_error": "In our tests on over 100 crystals, our DFT code's and VASP's mean charges of an element differed by 0.01 e in the median, and by about 0.3 e at most, in perchlorates, where our DFT code's match a calculation with all the electrons."}, "notes": ["A Bader charge is not an oxidation state: in a salt it's usually smaller, and in an alloy it also counts how the atoms share the space.", "Our own script averages the atoms' charges, and gives any maximum of the density on a bond between two like atoms of a non-metal or metalloid to those atoms.", "The remaining notes are on the crystal's structure and ground state.", "A real form can lie above another if it is made at high pressure or temperature. DFT can also misrank two forms, as r²SCAN puts rutile above anatase, and hcp Co above bcc.", "The gap in r²SCAN+rVV10 is typically 20 to 30% too narrow, by our tests."], "values": {"mean_charges_e": {"Ba": 1.41, "Se": -1.41}, "mean_basin_volumes_Å3": {"Ba": 26.5, "Se": 35.2}}, "structure": {"cell": {"a": 3.953}, "sites": [["Ba", "1a", 0, 0, 0], ["Se", "1b", 0.5, 0.5, 0.5]], "relaxed_in": "r²SCAN+rVV10", "starting_structure": "a calculated one from the Materials Project"}, "ground_state": {"method": "r²SCAN+rVV10", "program": "our DFT code", "energy_above_hull_meV_per_atom": 154, "magnetic_order": "none"}, "notes_on_the_results": {"notes": ["The remaining notes are on the crystal's structure and ground state.", "The crystal lies 154 meV per atom above another structure of this formula, a measured one (COD 9008601) in space group Fm-3m."]}, "run_times": {"this_property": ["Our DFT code, r²SCAN+rVV10 single point with Bader charges (2 atoms, 686 k-points): 3 s on 4 vCPUs (AMD EPYC)."]}}